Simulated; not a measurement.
{"formula": "BaFeGe3", "space_group": "I4mm", "property": "relaxed structure and formation energy", "method": {"name": "r²SCAN", "program": "dft", "known_error": "On magnetic metals in our tests, it missed measured formation enthalpies by 0.08 eV per atom and volumes by 2% on average. Its competing phases and elements may have used any of our builds. Put on one zero, their energies agreed within 0.13 meV per atom in nine of ten, but about one magnetic run in fifty ended in another state."}, "notes": ["A learned potential took the relaxation's first steps, and DFT finished it. No distortion of lower symmetry was looked for, except any that an order of spins or orbitals brings, so the crystal may be unstable against one.", "The hull is built from a list of measured and predicted phases of these elements, in the same method. Most of those were relaxed by a learned potential and then loosely by DFT, which in a few left the potential's cell as it was.", "In our tests the cohesive energies of 22 transition metals missed by 0.4 eV per atom on average, and a compound carries its elements' errors in proportion.", "The states at the Fermi level are averaged over about 0.1 eV.", "A label such as Ge1 counts that element's sites, in the structure's order.", "The formation energy is relative to bcc Ba, ferromagnetic bcc Fe and diamond Ge.", "Our list of phases has no other structure of this formula, so none was compared.", "r²SCAN puts the magnetic metals Cr, Fe and Co too low in energy beside many of their compounds, so one that has been made can seem unstable, most of all where that element is among its competing phases. In our tests, the formation energies of CoSb, Co₂P, Zr₂Co, HfCo₂, FeGe, FeSi and Cr₃Si lay about 0.1 to 0.2 eV per atom above measured ones, but those of Pt's alloys with Cr or Fe (CrPt₃, FePt, FePt₃ and Fe₃Pt) lay about as far below.", "r²SCAN can give a metal moments that are too large, or that the real one lacks, and can choose the wrong order."], "structure": {"cell": {"a": 4.568, "c": 10.236}, "sites": [["Ba", "2a", 0, 0, 0], ["Fe", "2a", 0, 0, 0.3469], ["Ge", "2a", 0, 0, 0.5951], ["Ge", "4b", 0, 0.5, 0.246]], "relaxed_in": "r²SCAN", "before_relaxation": {"source": "a calculated one from the Alexandria database", "space_group": "I4mm", "cell": {"a": 4.548, "c": 10.196}, "sites": [["Ba", "2a", 0, 0, 0], ["Fe", "2a", 0, 0, 0.341], ["Ge", "2a", 0, 0, 0.5774], ["Ge", "4b", 0, 0.5, 0.2512]]}}, "values": {"formation_energy_eV_per_atom": -0.219, "energy_above_hull_meV_per_atom": 180, "cohesive_energy_eV_per_atom": 3.89, "band_gap_eV": 0.0, "states_at_fermi_level_per_eV_per_atom": 0.37, "unenhanced_sommerfeld_coefficient_mJ_per_K2_per_mol_of_atoms": 0.88, "density_g_per_cm3": 6.39, "volume_Å3_per_atom": 21.36, "magnetic_order": "antiferromagnetic", "kind_of_order_is_decided_in_this_method": true, "net_moment_μB_per_formula_unit": 0.0, "dimensions_of_bonding": 3, "is_polar": true, "nearest_neighbours_Å": {"Fe–Ge": 2.51, "Ba–Ge": 3.37}, "neighbours": {"Ba": "12 Ge (4 at 3.37, 4 at 3.40 and 4 at 3.46 Å) and 5 Fe (1 at 3.55 and 4 at 3.59 Å) [1 more Ge at 4.14 Å]", "Fe": "5 Ge (4 at 2.51 and 1 at 2.54 Å) and 5 Ba (1 at 3.55 and 4 at 3.59 Å)", "Ge1": "1 Fe at 2.54 Å, 4 Ge at 2.76 Å and 4 Ba at 3.37 Å", "Ge2": "2 Fe at 2.51 Å (131° apart), 2 Ge at 2.76 Å and 4 Ba (2 at 3.40 and 2 at 3.46 Å) [4 more Ge at 3.23 Å]"}, "lowest_mixture_of_other_formulas": [{"formula": "BaGe2", "space_group": "Pnma", "share_of_atoms": 0.6, "formation_energy_eV_per_atom": -0.631, "structure_is_from": "the Materials Project"}, {"formula": "Fe3Ge", "space_group": "Pm-3m", "share_of_atoms": 0.267, "formation_energy_eV_per_atom": -0.075, "structure_is_from": "the Materials Project"}, {"formula": "Ge", "share_of_atoms": 0.133}], "energy_above_that_mixture_meV_per_atom": 180}, "run_times": {"relaxation_and_ground_state": ["The learned potential PET-OMat, first guess at the structure, which DFT may not use (5 atoms): 10 s on 4 vCPUs (AMD EPYC).", "r²SCAN single point, 9 runs: from 9 s (5 atoms, 75 k-points, spin-polarised) to 56 s (5 atoms, 864 k-points, spin-polarised) on 4 vCPUs (Intel Xeon), summing to 4.7 min.", "r²SCAN single point, 2 runs (10 atoms, spin-polarised): 7 s (432 k-points) and 30 s (256 k-points, light settings) on 16 vCPUs.", "r²SCAN relaxation (5 atoms, 400 k-points, spin-polarised, 7 steps): 66 s on 4 vCPUs (Intel Xeon).", "r²SCAN relaxation (10 atoms, 192 k-points, spin-polarised, 6 steps): 18 s on 16 vCPUs (Intel Xeon).", "r²SCAN single point with band energies (10 atoms, 432 k-points, bands at 121 k-points, spin-polarised): 54 s on 16 vCPUs (Intel Xeon).", "Together these used 53 vCPU-minutes."]}}